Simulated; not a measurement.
{"formula": "Al2O3", "space_group": "C2/c", "property": "effective masses", "method": {"name": "r²SCAN without spin–orbit coupling or phonons, as the bare bands' conductivity masses, averaged over each edge's carriers at 300 K", "program": "The DFT code and BoltzTraP2 26.3.1", "known_error": "In our tests against HSE06 with spin–orbit coupling, r²SCAN's mean masses were 8% off for the electrons of 12 semiconductors and 13% off for the holes of nine, which were mostly too light."}, "notes": ["A carrier's mass is the harmonic mean over directions.", "The distance to the next band is the least at one k-point, among the states within 0.1 eV of the edge.", "Values are capped at 50 mₑ. A heavier mass is only rough, and the interpolation's noise can make it far too light.", "The calculated cell is nearly 3 copies of a smaller one. That folds the bands, so the next band can be the same one, brought from another wavevector.", "The remaining notes are on the crystal's structure and ground state.", "The gap in r²SCAN is typically 20 to 30% too narrow, by our tests."], "values": {"electron_mass_mₑ": 0.41, "electron_masses_by_direction_mₑ": {"at 7° from [10−1]": 0.4, "across that direction": 0.41}, "electron_density_of_states_mass_mₑ": 0.4, "effective_density_of_conduction_states_at_300_K_per_cm3": 6.4e+18, "distance_to_the_next_conduction_band_eV": 1.41, "hole_mass_mₑ": 2.5, "hole_masses_by_direction_mₑ": {"along a": 1.7, "along b": 1.7, "normal to the ab plane": "over 50"}, "hole_density_of_states_mass_mₑ": 4.2, "effective_density_of_valence_states_at_300_K_per_cm3": 2.2e+20, "distance_to_the_next_valence_band_eV": 0.0}, "structure": {"cell": {"a": 7.93, "b": 7.917, "c": 12.293, "beta": 107.69}, "sites": [["Al", "4a", 0, 0, 0], ["Al", "4e", 0, 0.1242, 0.25], ["Al", "8f", 0.0892, 0.2595, 0.6599], ["Al", "8f", 0.1652, 0.4864, 0.3421], ["Al", "8f", 0.1725, 0.3646, 0.0825], ["O", "8f", 0.0047, 0.238, 0.9951], ["O", "8f", 0.0791, 0.4983, 0.6695], ["O", "8f", 0.0909, 0.0128, 0.6637], ["O", "8f", 0.1505, 0.2659, 0.8251], ["O", "8f", 0.1733, 0.2571, 0.3239], ["O", "8f", 0.2405, 0.0085, 0.0042]], "relaxed_in": "r²SCAN", "starting_structure": "a calculated one from the Alexandria database"}, "ground_state": {"method": "r²SCAN", "program": "dft", "energy_above_hull_meV_per_atom": 44, "magnetic_order": "none"}, "notes_on_the_results": {"notes": ["Holes: 1.68 mₑ along a, 1.69 along b and 230 normal to the ab plane, with a harmonic mean of 2.52. Their density-of-states mass, with all bands and valleys, is 4.19 mₑ. At the edge's own wavevector, the next band lies 0.02 eV lower. Among the states within 0.1 eV of the edge, that vertical distance falls to zero.", "The remaining notes are on the crystal's structure and ground state.", "The crystal lies 44 meV per atom above another structure of this formula, a measured one (COD 2300448) in space group R-3c."]}, "run_times": {"this_property": ["r²SCAN single point with band energies, 6 runs (40 atoms, 24 k-points): from 12 s (bands at 60 k-points) to 67 s (bands at 320 k-points) on 16 vCPUs (AMD EPYC), summing to 3.4 min.", "BoltzTraP2, band interpolation and Boltzmann transport (40 atoms, 5 bands, 555 irreducible k-points): 15 s on 4 vCPUs (AMD EPYC).", "Together these used 55 vCPU-minutes."]}}